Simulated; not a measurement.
{"formula": "Mg3Zn11", "space_group": "Immm", "property": "plasma frequency and Fermi velocity", "method": {"name": "r²SCAN", "program": "The DFT code and BoltzTraP2 26.3.1", "known_error": "In our tests on 28 metals, its plasma frequencies missed the measured ones by 13% in the median and were mostly too high, most of all in the magnets Fe and FeSn, at 1.7 and 2.6 times the measured."}, "notes": ["BoltzTraP2 interpolated the bands from 2900 irreducible k-points. The sums over the Fermi surface are at 300 K, without spin–orbit coupling. The plasma frequency is Drude's, unscreened. All electrons are taken to have one mean free path λ, which isn't calculated. Correlations that make electrons heavier are left out."], "values": {"plasma_frequency_eV": 7.55, "rms_fermi_velocity_1e5_m_per_s": 11.5, "resistivity_times_mean_free_path_1e-16_ohm_m2": 10.3, "lowest_plasma_frequency_eV": 7.31, "highest_plasma_frequency_eV": 7.83, "resistivity_times_mean_free_path_along_best_axis_1e-16_ohm_m2": 9.43, "resistivity_times_mean_free_path_along_worst_axis_1e-16_ohm_m2": 11.0}, "structure": {"cell": {"a": 4.209, "b": 9.617, "c": 11.004}, "sites": [["Mg", "2a", 0, 0, 0], ["Mg", "4i", 0, 0, 0.2771], ["Zn", "2d", 0.5, 0, 0.5], ["Zn", "4h", 0, 0.149, 0.5], ["Zn", "8l", 0, 0.2777, 0.1445], ["Zn", "8l", 0, 0.3699, 0.3698]], "relaxed_in": "r²SCAN", "starting_structure": "a calculated one from the Alexandria database"}, "ground_state": {"method": "r²SCAN", "program": "dft", "energy_above_hull_meV_per_atom": 60, "magnetic_order": "none"}, "notes_on_the_results": {"notes": ["The plasma frequency is 7.83 eV along a, 7.50 along b and 7.31 along c, with a root mean square of 7.55. On their own k-mesh, these sums have 0.26 states per eV and atom at the Fermi level.", "The resistivity times λ is 9.43 × 10⁻¹⁶ Ω m² along a, 10.7 along b and 11.0 along c, with a harmonic mean of 10.3."]}, "run_times": {"this_property": ["r²SCAN single point with band energies, 10 runs (14 atoms, 192 k-points): from 11 s (bands at 72 k-points) to 50 s (bands at 1,450 k-points) on 16 vCPUs (AMD EPYC), summing to 4.8 min.", "BoltzTraP2, band interpolation and Boltzmann transport, 5 runs (14 atoms, 7 bands): from 13 s (72 irreducible k-points) to 60 s (2,900 irreducible k-points) on 4 vCPUs (AMD EPYC), summing to 2.2 min.", "Together these used 86 vCPU-minutes."]}}